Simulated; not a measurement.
{"formula": "MgIrGa", "space_group": "I2_12_12_1", "property": "plasma frequency and Fermi velocity", "method": {"name": "r²SCAN", "program": "The DFT code and BoltzTraP2 26.3.1", "known_error": "In our tests on 28 metals, its plasma frequencies missed the measured ones by 13% in the median and were mostly too high, most of all in the magnets Fe and FeSn, at 1.7 and 2.6 times the measured."}, "notes": ["BoltzTraP2 interpolated the bands from 865 irreducible k-points. The sums over the Fermi surface are at 300 K, without spin–orbit coupling. The plasma frequency is Drude's, unscreened. All electrons are taken to have one mean free path λ, which isn't calculated. Correlations that make electrons heavier are left out."], "values": {"plasma_frequency_eV": 3.79, "rms_fermi_velocity_1e5_m_per_s": 5.72, "resistivity_times_mean_free_path_1e-16_ohm_m2": 21.6, "lowest_plasma_frequency_eV": 2.95, "highest_plasma_frequency_eV": 4.46, "resistivity_times_mean_free_path_along_best_axis_1e-16_ohm_m2": 15.6, "resistivity_times_mean_free_path_along_worst_axis_1e-16_ohm_m2": 34.3}, "structure": {"cell": {"a": 5.092, "b": 5.59, "c": 6.72}, "sites": [["Mg", "4c", 0, 0.25, 0.109], ["Ir", "4a", 0.5313, 0, 0.25], ["Ga", "4b", 0.25, 0.773, 0]], "relaxed_in": "r²SCAN", "starting_structure": "a calculated one from the Alexandria database"}, "ground_state": {"method": "r²SCAN", "program": "dft", "energy_above_hull_meV_per_atom": 30, "magnetic_order": "none"}, "notes_on_the_results": {"notes": ["The plasma frequency is 4.46 eV along c, 3.82 along a and 2.95 along b, with a root mean square of 3.79. On their own k-mesh, these sums have 0.27 states per eV and atom at the Fermi level.", "The resistivity times λ is 15.6 × 10⁻¹⁶ Ω m² along c, 22.0 along a and 34.3 along b, with a harmonic mean of 21.6."]}, "run_times": {"this_property": ["r²SCAN single point with band energies, 3 runs (6 atoms, 8×8×8 k-mesh): from 15 s (bands at 125 k-points) to 33 s (bands at 320 k-points) on 4 vCPUs (AMD EPYC), summing to 80 s.", "r²SCAN single point with band energies, 2 runs (6 atoms, 8×8×8 k-mesh): 12 s (bands at 343 k-points) and 16 s (bands at 865 k-points) on 16 vCPUs (AMD EPYC).", "BoltzTraP2, band interpolation and Boltzmann transport, 3 runs (6 atoms, 4 bands): from 7 s (125 irreducible k-points) to 10 s (865 irreducible k-points) on 4 vCPUs (AMD EPYC), summing to 26 s.", "Together these used 15 vCPU-minutes."]}}